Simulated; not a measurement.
{"formula": "K3NpF8", "space_group": "I4/mmm", "property": "refractive index and optical absorption", "method": {"name": "r²SCAN by independent particles, moved to HSE06's gap, without excitons, local fields, phonons or spin–orbit coupling", "program": "dft", "known_error": "We have no test on magnets, and in our tests on 54 other crystals with direct gaps over 1.2 eV, it missed the refractive index measured below the gap by 3% on average."}, "notes": ["Spin–orbit coupling, which is left out, splits a partly filled f shell, and may change the gap and this spectrum markedly.", "The onsets share the error of HSE06's gap. We have no test on such magnets, and in our tests on four magnetic dioxides of actinides HSE06 missed the measured gap by 0.3 eV on average.", "The remaining notes are on the crystal's structure and ground state.", "A partly filled 5f shell has several states in r²SCAN, and a calculation can end in one that is up to 0.1 eV per atom above the lowest, with another gap and another ranking of the magnetic orders.", "The ground state's moments on neptunium are the spins alone, without the orbital moments that spin–orbit coupling brings. The real moments on neptunium, and their order, may be quite different, or they may vanish.", "r²SCAN puts the filled 5f levels of neptunium too high and the empty ones too low, so the real gap may be much wider than r²SCAN's, as it was by 1.5 to 2 eV in our tests of three dioxides.", "r²SCAN can choose the wrong magnetic order, or give one to a crystal that really has none."], "caution": "Some of these results are doubtful; see the notes after them.", "structure": {"cell": {"a": 5.91, "c": 11.645}, "sites": [["K", "2a", 0, 0, 0], ["K", "4d", 0, 0.5, 0.25], ["Np", "2b", 0, 0, 0.5], ["F", "16m", 0.2144, 0.2144, 0.3919]], "relaxed_in": "r²SCAN", "starting_structure": "a calculated one, made by putting other elements into a structure from the Materials Project or the Crystallography Open Database and relaxing it with the learned potential PET-OMat"}, "values": {"refractive_index_at_long_wavelengths": 1.5, "electronic_permittivity": 2.24, "refractive_index_at_589_nm": 1.51, "refractive_index_at_589_nm_by_polarisation": {"across c": 1.51, "along c": 1.5}, "birefringence_at_long_wavelengths": 0.007, "birefringence_at_589_nm": 0.008, "abbe_number": 49, "onset_of_direct_absorption_at_1_per_μm_eV": 5.31, "onset_above_band_gap_eV": 1.91, "onset_of_direct_absorption_at_10_per_μm_eV": 5.75, "direct_absorption_at_589_nm_per_μm": 0, "efficiency_of_an_ideal_solar_cell_0.5_μm_thick_by_direct_absorption_percent": 0.1}, "ground_state": {"method": "r²SCAN", "program": "dft", "energy_above_hull_meV_per_atom": 0, "magnetic_order": "ferromagnetic", "kind_of_order_is_decided_in_this_method": false}, "notes_on_the_results": {"notes": ["Every transition is moved up by 2.52 eV, which makes the least direct gap 3.43 eV, as in HSE06. The band gap in HSE06 is 3.40 eV, and without phonons nothing is absorbed between the two.", "The transition across r²SCAN's least direct gap, at Γ, is forbidden or nearly so: its Kane energy 2|p|²/m is under 0.01 eV. No transition at that point up to 3.0 eV higher has a mean Kane energy of 1 eV.", "Direct absorption that is under 1 per μm, but can still matter in a thick piece, begins at the least direct gap of 3.43 eV.", "Some polarisation reaches 1 per μm at 5.31 eV, and at 5.72 eV all of them do, a spread of 0.41 eV. By axis, it is first reached at 5.31 eV across c and 5.72 eV along c. In between, the strongest absorption falls back to 0.16 per μm, at 5.64 eV.", "Up to 10 eV, the mean ε₂, smoothed by 0.1 eV, has 7 peaks, of which the lowest in energy and the most prominent are 1.1 at 5.8 eV, 1.7 at 7.2 eV, 1.5 at 8.7 eV and 2.9 at 9.9 eV.", "The shift exceeds the gap that it corrects, so the strength of the absorption near the edge is uncertain. Where that absorption is strong, the index is uncertain too, even at long wavelengths. In a magnet one shift for all transitions is crude, and those within an ion's own shell, which colour many such crystals, are missing. With Np, spin–orbit coupling could lower the edge by anything from almost nothing to about 1.2 eV, and no value from this spectrum is corrected for that. If p, d or f levels of Np form a band edge, spin–orbit coupling mixes them, which can brighten a weak or forbidden transition, though not one that parity forbids, and can shrink the spread between polarisations. r²SCAN misplaces the f levels of Np, so the transitions from or to them are unreliable.", "The remaining notes are on the crystal's structure and ground state.", "The magnetic order is undecided, since the lowest states are too close to rank with confidence."]}, "run_times": {"this_property": ["HSE06 single point with band energies, 2 runs (12 atoms, 32 k-points, bands at 2 k-points, spin-polarised): 57 s to 2.0 min each on 16 vCPUs.", "PBEsol+U single point, 6 runs (12 atoms, 16 k-points, spin-polarised): 5 to 7 s each on 4 vCPUs (AMD EPYC), summing to 36 s.", "PBEsol+U search for the lowest filling of the orbitals (12 atoms, 16 k-points, spin-polarised, light settings): 39 s on 4 vCPUs (AMD EPYC).", "r²SCAN single point with independent-particle optics, 2 runs (12 atoms, 200 k-points, spin-polarised): 37 s (1 k-point for the optics, 29 empty bands) and 9.5 min (54 empty bands, k·p interpolation between the k-points) on 4 vCPUs (AMD EPYC).", "Together these used 93 vCPU-minutes."]}}